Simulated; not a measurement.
{"formula": "Co7As4", "space_group": "Amm2", "property": "relaxed structure and formation energy", "method": {"name": "r²SCAN", "program": "dft", "known_error": "On magnetic metals in our tests, it missed measured formation enthalpies by 0.08 eV per atom and volumes by 2% on average. Its competing phases and elements may have used any of our builds. Put on one zero, their energies agreed within 0.13 meV per atom in nine of ten, but about one magnetic run in fifty ended in another state."}, "notes": ["A learned potential took the relaxation's first steps, and DFT finished it. No distortion of lower symmetry was looked for, except any that an order of spins or orbitals brings, so the crystal may be unstable against one.", "The hull is built from a list of measured and predicted phases of these elements, in the same method. Most of those were relaxed by a learned potential and then loosely by DFT, which in a few left the potential's cell as it was.", "In our tests the cohesive energies of 22 transition metals missed by 0.4 eV per atom on average, and a compound carries its elements' errors in proportion.", "The states at the Fermi level are averaged over about 0.1 eV.", "A label such as Co1 counts that element's sites, in the structure's order.", "Our list of phases has no other structure of this formula, so none was compared.", "r²SCAN puts the magnetic metals Cr, Fe and Co too low in energy beside many of their compounds, so one that has been made can seem unstable, most of all where that element is among its competing phases. In our tests, the formation energies of CoSb, Co₂P, Zr₂Co, HfCo₂, FeGe, FeSi and Cr₃Si lay about 0.1 to 0.2 eV per atom above measured ones, but those of Pt's alloys with Cr or Fe (CrPt₃, FePt, FePt₃ and Fe₃Pt) lay about as far below.", "r²SCAN can give a metal moments that are too large, or that the real one lacks, and can choose the wrong order."], "caution": "Some of these results are doubtful; see the notes after them.", "values": {"formation_energy_eV_per_atom": -0.001, "energy_above_hull_meV_per_atom": 151, "cohesive_energy_eV_per_atom": 4.05, "band_gap_eV": 0.0, "states_at_fermi_level_per_eV_per_atom": 0.34, "unenhanced_sommerfeld_coefficient_mJ_per_K2_per_mol_of_atoms": 0.8, "density_g_per_cm3": 8.66, "volume_Å3_per_atom": 12.41, "magnetic_order": "ferrimagnetic", "kind_of_order_is_decided_in_this_method": false, "net_moment_μB_per_formula_unit": 0.46, "dimensions_of_bonding": 3, "is_polar": true, "nearest_neighbours_Å": {"Co–As": 2.24}, "neighbours": {"Co1 and Co4": "5 As at 2.38 to 2.41 Å and 6 Co at 2.66 to 2.73 Å", "Co2": "6 As (4 at 2.68 and 2 at 2.84 Å) and 6 Co (2 at 2.69 and 4 at 2.99 Å) [CoAs₆ trigonal prism]", "Co3 and Co5": "4 As at 2.24 to 2.34 Å and 8 Co at 2.69 to 2.99 Å [CoAs₄ tetrahedron, angles 93 to 114°]", "As1": "9 Co at 2.33 to 2.40 Å", "As2": "8 Co (2 at 2.24, 4 at 2.41 and 2 at 2.84 Å)", "As3": "8 Co (6 at 2.24 to 2.38 and 2 at 2.68 Å)"}, "lowest_mixture_of_other_formulas": [{"formula": "CoAs2", "space_group": "P2_1/c", "share_of_atoms": 0.545, "formation_energy_eV_per_atom": -0.277, "structure_is_from": "the Materials Project"}, {"formula": "Co", "share_of_atoms": 0.455}], "energy_above_that_mixture_meV_per_atom": 151}, "structure": {"cell": {"a": 3.4, "b": 6.851, "c": 11.721}, "sites": [["Co", "2a", 0, 0, 0], ["Co", "2a", 0, 0, 0.4821], ["Co", "2b", 0.5, 0, 0.6596], ["Co", "4d", 0, 0.1954, 0.1962], ["Co", "4e", 0.5, 0.2019, 0.8651], ["As", "2a", 0, 0, 0.7967], ["As", "2b", 0.5, 0, 0.2875], ["As", "4e", 0.5, 0.2243, 0.0556]], "relaxed_in": "r²SCAN", "before_relaxation": {"source": "a calculated one from the Alexandria database", "space_group": "P-6m2", "cell": {"a": 6.877, "c": 3.37}, "sites": [["Co", "1a", 0, 0, 0], ["Co", "3j", 0.5373, 0.4627, 0], ["Co", "3k", 0.1982, 0.8018, 0.5], ["As", "1c", "1/3", "2/3", 0], ["As", "3k", 0.8216, 0.1784, 0.5]]}}, "notes_on_the_results": {"notes": ["The crystal's relaxation began in space group P-6m2 with 11 atoms in the primitive cell, and didn't keep that symmetry.", "Through their 5 As, Co1 and Co4 each share edges with 10 Co, and corners with 16 Co (Co–As–Co 119 to 145°). Through its 6 As, Co2 shares faces with 2 Co, edges with 12 Co, and corners with 12 Co (Co–As–Co 137 to 145°). Through their 4 As, Co3 and Co5 each share edges with 8 Co, and corners with 14 Co (Co–As–Co 93 to 140°).", "The formation energy is relative to ferromagnetic fcc Co (lower in r²SCAN than its usual form) and black As (not its usual form).", "The magnetic order is undecided, since the lowest states are too close to rank with confidence.", "A non-collinear magnetic order, of which none was calculated, is likely to be lower."]}, "run_times": {"relaxation_and_ground_state": ["The learned potential PET-OMat, first guess at the structure, which DFT may not use (11 atoms): 11 s on 4 vCPUs (AMD EPYC).", "r²SCAN single point, 3 runs (11 atoms, spin-polarised): from 1.9 min (112 k-points) to 3.1 min (432 k-points, light settings) on 4 vCPUs (Intel Xeon), summing to 7.8 min.", "r²SCAN single point, 4 runs (spin-polarised): from 46 s (22 atoms, 6×6×6 k-mesh, light settings) to 5.7 min (22 atoms, 216 k-points, light settings) on 16 vCPUs (Intel Xeon), summing to 9.3 min.", "r²SCAN relaxation (11 atoms, 396 k-points, spin-polarised, 5 steps): 2.4 min on 16 vCPUs (Intel Xeon).", "r²SCAN single point (11 atoms, 432 k-points, light settings): 24 s on 4 vCPUs (Intel Xeon).", "r²SCAN single point, 8 runs (spin-polarised): from 26 s (11 atoms, 432 k-points, light settings) to 2.3 min (22 atoms, 512 k-points) on 16 vCPUs, summing to 8.6 min.", "r²SCAN relaxation, 3 runs (spin-polarised): from 59 s (11 atoms, 396 k-points, 6 steps) to 2.4 min (22 atoms, 144 k-points, 7 steps) on 16 vCPUs (Intel Xeon), summing to 4.6 min.", "r²SCAN single point with band energies (11 atoms, 1,024 k-points, bands at 278 k-points, spin-polarised): 93 s on 16 vCPUs (Intel Xeon).", "Together these used 7.6 vCPU-hours."]}}